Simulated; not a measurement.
{"formula": "CaAg5SbO6", "space_group": "P-31c", "property": "refractive index and optical absorption", "method": {"name": "r²SCAN by independent particles, moved to HSE06's gap, without excitons, local fields, phonons or spin–orbit coupling", "program": "dft", "known_error": "In our tests on 54 crystals with direct gaps over 1.2 eV, it missed the refractive index measured below the gap by 3% on average, while Abbe numbers were about a quarter too high, and absorption near the edge was often only half the measured."}, "notes": ["The onsets share the error of HSE06's gap. In our tests on 80 compounds of Cu or Ag, HSE06 missed the measured gap by 0.35 eV on average, and was usually too narrow.", "The remaining notes are on the crystal's structure and ground state.", "r²SCAN puts Cu's and Ag's filled d levels too high, so such a compound's gap is typically 0.8 to 1.5 eV too narrow, and can close."], "caution": "Some of these results are doubtful; see the notes after them.", "structure": {"cell": {"a": 5.912, "c": 12.333}, "sites": [["Ag", "4e", 0, 0, 0.1196], ["Ag", "6g", 0.5, 0, 0], ["Ca", "2c", "1/3", "2/3", 0.25], ["Sb", "2d", "2/3", "1/3", 0.25], ["O", "12i", 0.0423, 0.3975, 0.6589]], "relaxed_in": "r²SCAN", "starting_structure": "a guess, made by putting other elements into another crystal's structure, and relaxing or resizing it with learned potentials"}, "values": {"refractive_index_at_long_wavelengths": 2.35, "electronic_permittivity": 5.54, "refractive_index_at_589_nm": 2.58, "refractive_index_at_589_nm_by_polarisation": {"across c": 2.6, "along c": 2.54}, "birefringence_at_long_wavelengths": 0.023, "birefringence_at_589_nm": 0.063, "abbe_number": null, "onset_of_direct_absorption_at_1_per_μm_eV": 2.29, "onset_above_band_gap_eV": 0.89, "onset_of_direct_absorption_at_10_per_μm_eV": 2.75, "direct_absorption_at_589_nm_per_μm": 0.35, "efficiency_of_an_ideal_solar_cell_0.5_μm_thick_by_direct_absorption_percent": 11.4}, "ground_state": {"method": "r²SCAN", "program": "dft", "energy_above_hull_meV_per_atom": 0, "magnetic_order": "none"}, "notes_on_the_results": {"notes": ["Every transition is moved up by 0.79 eV, which makes the least direct gap 1.40 eV, as in HSE06. That is also its band gap.", "The transition across r²SCAN's least direct gap, at Γ, is forbidden or nearly so: its Kane energy 2|p|²/m is under 0.01 eV. The first transition at that point whose mean Kane energy is 1 eV or more lies 1.23 eV higher.", "Direct absorption that is under 1 per μm, but can still matter in a thick piece, begins at the least direct gap of 1.40 eV.", "The polarisations' onsets lie close together: their spread, from where one reaches 1 per μm to where all do, is 0.06 eV.", "Up to 8 eV, the mean ε₂, smoothed by 0.1 eV, has peaks of 5.9 at 4.6 eV and 4.9 at 6.3 eV.", "Light of 589 nm lies above the direct gap, so the index there is the real part of a complex one, which we haven't tested and which can change fast with the wavelength. The mean index rises by 0.2630 from 656 to 486 nm, for an Abbe number of 6.0, which doesn't count, since the crystal absorbs at or near those wavelengths.", "Sunlight (AM1.5G) offers 32.9 mA/cm² above the band gap of 1.40 eV, of which a film 500 nm thick on a mirror, with no reflection at its front, absorbs 11.5. With only the radiative loss of a perfect absorber with that gap, a film's efficiency would be 11.4%. That is as uncertain as the absorption near the edge.", "The shift exceeds the gap that it corrects, so the strength of the absorption near the edge is uncertain. If p, d or f levels of Sb form a band edge, spin–orbit coupling mixes them, which can brighten a weak or forbidden transition, though not one that parity forbids."]}, "run_times": {"this_property": ["HSE06 single point with band energies (26 atoms, 48 k-points, bands at 2 k-points): 66 s on 16 vCPUs (AMD EPYC).", "r²SCAN single point with independent-particle optics (26 atoms, 108 k-points, 246 bands, k·p interpolation between the k-points): 2.1 min on 4 vCPUs (AMD EPYC).", "r²SCAN single point with independent-particle optics (26 atoms, 108 k-points, 1 k-point for the optics, 44 empty bands): 35 s on 4 vCPUs (AMD EPYC).", "Together these used 28 vCPU-minutes."]}}